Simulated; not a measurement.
{"formula": "Na2AgCaBr5", "space_group": "Cmc2_1", "property": "electric field gradients and quadrupole couplings", "method": {"name": "r²SCAN+rVV10", "program": "dft", "known_error": "In our tests on 74 crystals, 83 quadrupole couplings of various elements lay typically 10% from the measured ones, and within 25% four times in five, though small ones can be far off."}, "notes": ["The gradients are for atoms at rest. Vzz is the tensor's principal value of largest size. A coupling is the size of eQVzz/h, for the isotope's tabulated quadrupole moment Q (Stone, IAEA, INDC(NDS)-0833, 2021). A site's number counts its element's sites in the structure's order.", "The remaining notes are on the crystal's structure and ground state.", "r²SCAN+rVV10 puts Cu's and Ag's filled d levels too high, so such a compound's gap is typically 1 to 2 eV too narrow, and can close."], "caution": "The crystal's structure or ground state is in some doubt; see the notes after the results.", "values": {"sites": {"Na1": {"Vzz_1e21_V_per_m2": -0.23, "asymmetry": 0.78, "isotope": "23Na", "quadrupole_coupling_size_MHz": 0.587, "highest_NQR_line_MHz": 0.322}, "Na2": {"Vzz_1e21_V_per_m2": 0.62, "asymmetry": 0.48, "isotope": "23Na", "quadrupole_coupling_size_MHz": 1.56, "highest_NQR_line_MHz": 0.808}, "Ag": {"Vzz_1e21_V_per_m2": -5.44, "asymmetry": 0.34}, "Ca": {"Vzz_1e21_V_per_m2": -0.38, "asymmetry": 0.58, "isotope": "43Ca", "quadrupole_coupling_size_MHz": 0.374, "highest_NQR_line_MHz": 0.077}, "Br1": {"Vzz_1e21_V_per_m2": -5.71, "asymmetry": 0.18, "Vzz_axis": "at 83° to its shortest bond (to Ag)", "isotope": "79Br", "quadrupole_coupling_size_MHz": 42.6, "highest_NQR_line_MHz": 21.4}, "Br2": {"Vzz_1e21_V_per_m2": -1.45, "asymmetry": 0.78, "Vzz_axis": "at 53° to its shortest bond (to Ca)", "isotope": "79Br", "quadrupole_coupling_size_MHz": 10.8, "highest_NQR_line_MHz": 5.93}, "Br3": {"Vzz_1e21_V_per_m2": 8.66, "asymmetry": 0.35, "Vzz_axis": "along its bonds to Ag and Na", "isotope": "79Br", "quadrupole_coupling_size_MHz": 64.7, "highest_NQR_line_MHz": 33.0}, "Br4": {"Vzz_1e21_V_per_m2": 1.76, "asymmetry": 0.09, "Vzz_axis": "at 42° to its shortest bond (to Ca)", "isotope": "79Br", "quadrupole_coupling_size_MHz": 13.1, "highest_NQR_line_MHz": 6.58}, "Br5": {"Vzz_1e21_V_per_m2": 9.01, "asymmetry": 0.06, "Vzz_axis": "towards a neighbouring Ag", "isotope": "79Br", "quadrupole_coupling_size_MHz": 67.3, "highest_NQR_line_MHz": 33.7}}}, "structure": {"cell": {"a": 4.168, "b": 17.702, "c": 14.175}, "sites": [["Na", "4a", 0, 0.0722, 0], ["Na", "4a", 0, 0.1012, 0.3018], ["Ag", "4a", 0, 0.4243, 0.2148], ["Ca", "4a", 0, 0.2411, 0.612], ["Br", "4a", 0, 0.0808, 0.5909], ["Br", "4a", 0, 0.2381, 0.9763], ["Br", "4a", 0, 0.2676, 0.254], ["Br", "4a", 0, 0.4006, 0.6473], ["Br", "4a", 0, 0.4953, 0.3785]], "relaxed_in": "r²SCAN+rVV10", "starting_structure": "a calculated one from the Alexandria database"}, "ground_state": {"method": "r²SCAN+rVV10", "program": "dft", "energy_above_hull_meV_per_atom": 47, "magnetic_order": "none"}, "notes_on_the_results": {"notes": ["By Löwdin's projections, Br1's p orbital along the axis of Vzz holds 1.87 electrons, and the two across it 1.85 each on average; Br3's p orbital along the axis of Vzz holds 1.84 electrons, and the two across it 1.86 each on average; Br5's p orbital along the axis of Vzz holds 1.84 electrons, and the two across it 1.92 each on average. These counts move charge from anions to cations, so they compare only between sites with like neighbours, and to about 0.03 electron. In our tests an imbalance of under 0.2 electron followed the gradient poorly.", "The remaining notes are on the crystal's structure and ground state.", "The crystal's relaxation moved far from the starting structure."]}, "run_times": {"this_property": ["r²SCAN+rVV10 single point with electric field gradients (18 atoms, 96 k-points): 16 s on 16 vCPUs (Intel Xeon).", "r²SCAN+rVV10 single point (18 atoms, 96 k-points): 17 s on 16 vCPUs (AMD EPYC).", "Together these used 8.8 vCPU-minutes."]}}